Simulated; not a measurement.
{"series": "Responses to fields and strains: HfO2 with n Al on cation sites and n V on cation sites, in a cell of 32 formula units, stress-free", "what_changes": "the number n", "about": "These values are gathered from the members' own records, and the series may have further members that aren't given here. A pair of members is compared in the methods that have both. The methods disagree on it if two put it in opposite orders, each by more than any stated margin, and it's otherwise too close to tell if one is within that margin. Signs are counted likewise. A percentage is null where the mean size is within the margin. Agreement between methods doesn't show that they're right.", "quantities": [{"quantity": "the polar phase's mean static permittivity", "methods_and_checks": ["DFT, for one domain at 0 K, from structures that the learned potential PET-MAD proposed. Each functional has its own relaxations. Against measurements, the static permittivity of stress-free cells in r²SCAN+rVV10 had errors of −31 to +145% (8 values) in HfO2 and its alloys and −11 to +27% (6 values) in ZrO2 and its alloys."], "members": [{"member": "n = 0 (Hf32O64)", "r²SCAN+rVV10": 20.9, "r²SCAN": 21.6, "PBEsol": 22.3, "LDA": 21.1, "HSE06": 20.8}, {"member": "n = 1 (Hf30AlVO64)", "r²SCAN+rVV10": 24.3, "r²SCAN": 25.0, "PBEsol": 26.1, "LDA": 24.4, "HSE06": 24.2}, {"member": "n = 2 (Hf28Al2V2O64)", "note": "In HSE06 the polar cell lies 26% of the way from the pure phase to the monoclinic phase, so its piezoelectric constants can be far from an undistorted one's.", "r²SCAN+rVV10": 28.1, "r²SCAN": 30.1, "PBEsol": 29.7, "LDA": 25.3, "HSE06": 31.6}, {"member": "n = 3 (Hf26Al3V3O64)", "note": "Its own record lists a doubt. The polar phase's ions don't respond linearly to fields of ±1 MV/cm in r²SCAN+rVV10, so its linear values may hold only for much smaller ones.", "r²SCAN+rVV10": 35.9, "PBEsol": 38.4, "LDA": 31.2}], "agreement": {"margin": 0.3, "all methods": {"on_each_member's_sign": {"agree": 4, "disagree": 0}, "on_each_pair's_order": {"agree": 6, "disagree": 0}}, "PBEsol against r²SCAN+rVV10": {"on_each_member's_sign": {"agree": 4, "disagree": 0}, "on_each_pair's_order": {"agree": 6, "disagree": 0}, "mean_difference": 1.83, "mean_absolute_difference_as_percent_of_the_mean_size": 6.7, "mean_absolute_difference_in_changes_between_members_as_percent_of_their_mean_size": 7.2}, "LDA against r²SCAN+rVV10": {"on_each_member's_sign": {"agree": 4, "disagree": 0}, "on_each_pair's_order": {"agree": 6, "disagree": 0}, "mean_difference": -1.8, "mean_absolute_difference_as_percent_of_the_mean_size": 7.1, "mean_absolute_difference_in_changes_between_members_as_percent_of_their_mean_size": 36.1}, "r²SCAN against r²SCAN+rVV10": {"on_each_member's_sign": {"agree": 3, "disagree": 0}, "on_each_pair's_order": {"agree": 3, "disagree": 0}, "mean_difference": 1.13, "mean_absolute_difference_as_percent_of_the_mean_size": 4.6, "mean_absolute_difference_in_changes_between_members_as_percent_of_their_mean_size": 18.1}, "HSE06 against r²SCAN+rVV10": {"on_each_member's_sign": {"agree": 3, "disagree": 0}, "on_each_pair's_order": {"agree": 3, "disagree": 0}, "mean_difference": 1.1, "mean_absolute_difference_as_percent_of_the_mean_size": 5.0, "mean_absolute_difference_in_changes_between_members_as_percent_of_their_mean_size": 50.0}}}, {"quantity": "the polar phase's e33, in C/m²", "methods_and_checks": ["DFT, for one domain at 0 K, from structures that the learned potential PET-MAD proposed. Each functional has its own relaxations. Signs are for an axis along the polarisation, as counted from the fluorite structure. This quantity wasn't checked against measurements in HfO2 or ZrO2."], "members": [{"member": "n = 0 (Hf32O64)", "r²SCAN+rVV10": -1.4, "r²SCAN": -1.27, "PBEsol": -1.34, "LDA": -1.47, "HSE06": -1.3}, {"member": "n = 1 (Hf30AlVO64)", "r²SCAN+rVV10": -1.6, "r²SCAN": -1.59, "PBEsol": -1.51, "LDA": -1.69, "HSE06": -1.63}, {"member": "n = 2 (Hf28Al2V2O64)", "note": "In HSE06 the polar cell lies 26% of the way from the pure phase to the monoclinic phase, so its piezoelectric constants can be far from an undistorted one's.", "r²SCAN+rVV10": -1.79, "r²SCAN": -2.11, "PBEsol": -1.68, "LDA": -1.78, "HSE06": -2.45}, {"member": "n = 3 (Hf26Al3V3O64)", "note": "Its own record lists a doubt. The polar phase's ions don't respond linearly to fields of ±1 MV/cm in r²SCAN+rVV10, so its linear values may hold only for much smaller ones.", "r²SCAN+rVV10": -1.44, "PBEsol": -0.11, "LDA": -1.5}], "agreement": {"margin": 0.015, "all methods": {"on_each_member's_sign": {"agree": 4, "disagree": 0}, "on_each_pair's_order": {"agree": 5, "disagree": 1}}, "PBEsol against r²SCAN+rVV10": {"on_each_member's_sign": {"agree": 4, "disagree": 0}, "on_each_pair's_order": {"agree": 5, "disagree": 1}, "mean_difference": 0.397, "mean_absolute_difference_as_percent_of_the_mean_size": 25.5, "mean_absolute_difference_in_changes_between_members_as_percent_of_their_mean_size": 288.0}, "LDA against r²SCAN+rVV10": {"on_each_member's_sign": {"agree": 4, "disagree": 0}, "on_each_pair's_order": {"agree": 6, "disagree": 0}, "mean_difference": -0.0525, "mean_absolute_difference_as_percent_of_the_mean_size": 3.7, "mean_absolute_difference_in_changes_between_members_as_percent_of_their_mean_size": 23.3}, "r²SCAN against r²SCAN+rVV10": {"on_each_member's_sign": {"agree": 3, "disagree": 0}, "on_each_pair's_order": {"agree": 3, "disagree": 0}, "mean_difference": -0.06, "mean_absolute_difference_as_percent_of_the_mean_size": 9.6, "mean_absolute_difference_in_changes_between_members_as_percent_of_their_mean_size": 115.4}, "HSE06 against r²SCAN+rVV10": {"on_each_member's_sign": {"agree": 3, "disagree": 0}, "on_each_pair's_order": {"agree": 3, "disagree": 0}, "mean_difference": -0.197, "mean_absolute_difference_as_percent_of_the_mean_size": 16.5, "mean_absolute_difference_in_changes_between_members_as_percent_of_their_mean_size": 194.9}}}, {"quantity": "the polar phase's d33 with its plane clamped, in pm/V", "methods_and_checks": ["DFT, for one domain at 0 K, from structures that the learned potential PET-MAD proposed. Each functional has its own relaxations. Signs are for an axis along the polarisation, as counted from the fluorite structure. This quantity wasn't checked against measurements in HfO2 or ZrO2."], "members": [{"member": "n = 0 (Hf32O64)", "r²SCAN+rVV10": -3.42, "r²SCAN": -3.1, "PBEsol": -3.42, "LDA": -3.64, "HSE06": -3.11}, {"member": "n = 1 (Hf30AlVO64)", "r²SCAN+rVV10": -4.03, "r²SCAN": -4.02, "PBEsol": -3.99, "LDA": -4.37, "HSE06": -4.15}, {"member": "n = 2 (Hf28Al2V2O64)", "note": "In HSE06 the polar cell lies 26% of the way from the pure phase to the monoclinic phase, so its piezoelectric constants can be far from an undistorted one's. The polar phase's softest strain has a modulus of 39 GPa in r²SCAN+rVV10, 21 GPa in r²SCAN, 35 GPa in PBEsol, 75 GPa in LDA and 13 GPa in HSE06, so the constants d that involve it are uncertain.", "r²SCAN+rVV10": -4.75, "r²SCAN": -7.06, "PBEsol": -4.64, "LDA": -4.58, "HSE06": -9.12}, {"member": "n = 3 (Hf26Al3V3O64)", "note": "Its own record lists a doubt. The polar phase's ions don't respond linearly to fields of ±1 MV/cm in r²SCAN+rVV10, so its linear values may hold only for much smaller ones.", "r²SCAN+rVV10": -3.38, "PBEsol": 0.65, "LDA": -4.58}], "agreement": {"margin": 0.05, "all methods": {"on_each_member's_sign": {"agree": 3, "disagree": 1}, "on_each_pair's_order": {"agree": 3, "disagree": 2, "too_close_to_tell": 1}}, "PBEsol against r²SCAN+rVV10": {"on_each_member's_sign": {"agree": 3, "disagree": 1}, "on_each_pair's_order": {"agree": 5, "disagree": 0, "too_close_to_tell": 1}, "mean_difference": 1.05, "mean_absolute_difference_as_percent_of_the_mean_size": 26.8, "mean_absolute_difference_in_changes_between_members_as_percent_of_their_mean_size": 257.6}, "LDA against r²SCAN+rVV10": {"on_each_member's_sign": {"agree": 4, "disagree": 0}, "on_each_pair's_order": {"agree": 3, "disagree": 1, "too_close_to_tell": 2}, "mean_difference": -0.398, "mean_absolute_difference_as_percent_of_the_mean_size": 12.4, "mean_absolute_difference_in_changes_between_members_as_percent_of_their_mean_size": 89.6}, "r²SCAN against r²SCAN+rVV10": {"on_each_member's_sign": {"agree": 3, "disagree": 0}, "on_each_pair's_order": {"agree": 3, "disagree": 0}, "mean_difference": -0.66, "mean_absolute_difference_as_percent_of_the_mean_size": 21.6, "mean_absolute_difference_in_changes_between_members_as_percent_of_their_mean_size": 197.7}, "HSE06 against r²SCAN+rVV10": {"on_each_member's_sign": {"agree": 3, "disagree": 0}, "on_each_pair's_order": {"agree": 3, "disagree": 0}, "mean_difference": -1.39, "mean_absolute_difference_as_percent_of_the_mean_size": 39.3, "mean_absolute_difference_in_changes_between_members_as_percent_of_their_mean_size": 351.9}}}, {"quantity": "the tetragonal phase's mean static permittivity", "methods_and_checks": ["DFT, for one domain at 0 K, from structures that the learned potential PET-MAD proposed. Each functional has its own relaxations. Against measurements, the static permittivity of stress-free cells in r²SCAN+rVV10 had errors of −31 to +145% (8 values) in HfO2 and its alloys and −11 to +27% (6 values) in ZrO2 and its alloys."], "members": [{"member": "n = 0 (Hf32O64)", "r²SCAN+rVV10": 79.6, "r²SCAN": 122.1, "PBEsol": 85.4, "LDA": 56.2, "HSE06": 81.3}, {"member": "n = 1 (Hf30AlVO64)", "note": "In every method the tetragonal cell has distorted with the cell's own period, and only 57 to 63% of the Hf and Zr that could have eight bonds keep them. That can halve its permittivity.", "r²SCAN+rVV10": 43.5, "r²SCAN": 47.1, "PBEsol": 40.1, "LDA": 38.9, "HSE06": 40.3}, {"member": "n = 2 (Hf28Al2V2O64)", "note": "In every method the tetragonal cell has distorted with the cell's own period, and only 57 to 61% of the Hf and Zr that could have eight bonds keep them. That can halve its permittivity.", "r²SCAN+rVV10": 30.4, "r²SCAN": 31.6, "PBEsol": 33.9, "LDA": 31.7, "HSE06": 29.8}, {"member": "n = 3 (Hf26Al3V3O64)", "note": "In every method the tetragonal cell has distorted with the cell's own period, and only 23 to 38% of the Hf and Zr that could have eight bonds keep them. That can halve its permittivity.", "r²SCAN+rVV10": 28.2, "r²SCAN": 26.7, "PBEsol": 28.0, "LDA": 27.9, "HSE06": 25.4}], "agreement": {"margin": 0.6, "all methods": {"on_each_member's_sign": {"agree": 4, "disagree": 0}, "on_each_pair's_order": {"agree": 6, "disagree": 0}}, "r²SCAN against r²SCAN+rVV10": {"on_each_member's_sign": {"agree": 4, "disagree": 0}, "on_each_pair's_order": {"agree": 6, "disagree": 0}, "mean_difference": 11.5, "mean_absolute_difference_as_percent_of_the_mean_size": 26.9, "mean_absolute_difference_in_changes_between_members_as_percent_of_their_mean_size": 80.3}, "PBEsol against r²SCAN+rVV10": {"on_each_member's_sign": {"agree": 4, "disagree": 0}, "on_each_pair's_order": {"agree": 6, "disagree": 0}, "mean_difference": 1.43, "mean_absolute_difference_as_percent_of_the_mean_size": 7.1, "mean_absolute_difference_in_changes_between_members_as_percent_of_their_mean_size": 18.7}, "LDA against r²SCAN+rVV10": {"on_each_member's_sign": {"agree": 4, "disagree": 0}, "on_each_pair's_order": {"agree": 6, "disagree": 0}, "mean_difference": -6.75, "mean_absolute_difference_as_percent_of_the_mean_size": 16.3, "mean_absolute_difference_in_changes_between_members_as_percent_of_their_mean_size": 46.9}, "HSE06 against r²SCAN+rVV10": {"on_each_member's_sign": {"agree": 4, "disagree": 0}, "on_each_pair's_order": {"agree": 6, "disagree": 0}, "mean_difference": -1.22, "mean_absolute_difference_as_percent_of_the_mean_size": 4.6, "mean_absolute_difference_in_changes_between_members_as_percent_of_their_mean_size": 10.1}}}, {"quantity": "the monoclinic phase's mean static permittivity", "methods_and_checks": ["DFT, for one domain at 0 K, from structures that the learned potential PET-MAD proposed. Each functional has its own relaxations. Against measurements, the static permittivity of stress-free cells in r²SCAN+rVV10 had errors of −31 to +145% (8 values) in HfO2 and its alloys and −11 to +27% (6 values) in ZrO2 and its alloys."], "members": [{"member": "n = 0 (Hf32O64)", "r²SCAN+rVV10": 17.3, "r²SCAN": 17.6, "PBEsol": 18.2, "LDA": 17.5, "HSE06": 17.0}, {"member": "n = 1 (Hf30AlVO64)", "r²SCAN+rVV10": 18.7, "r²SCAN": 18.9, "PBEsol": 20.8, "LDA": 18.6, "HSE06": 18.3}, {"member": "n = 2 (Hf28Al2V2O64)", "r²SCAN+rVV10": 20.0, "r²SCAN": 20.2, "PBEsol": 21.6, "LDA": 24.5, "HSE06": 19.5}, {"member": "n = 3 (Hf26Al3V3O64)", "r²SCAN+rVV10": 19.9, "r²SCAN": 20.1, "PBEsol": 20.9, "LDA": 20.6, "HSE06": 19.5}], "agreement": {"margin": 0.2, "all methods": {"on_each_member's_sign": {"agree": 4, "disagree": 0}, "on_each_pair's_order": {"agree": 4, "disagree": 0, "too_close_to_tell": 2}}, "r²SCAN against r²SCAN+rVV10": {"on_each_member's_sign": {"agree": 4, "disagree": 0}, "on_each_pair's_order": {"agree": 5, "disagree": 0, "too_close_to_tell": 1}, "mean_difference": 0.225, "mean_absolute_difference_as_percent_of_the_mean_size": 1.2, "mean_absolute_difference_in_changes_between_members_as_percent_of_their_mean_size": 3.2}, "PBEsol against r²SCAN+rVV10": {"on_each_member's_sign": {"agree": 4, "disagree": 0}, "on_each_pair's_order": {"agree": 4, "disagree": 0, "too_close_to_tell": 2}, "mean_difference": 1.4, "mean_absolute_difference_as_percent_of_the_mean_size": 7.4, "mean_absolute_difference_in_changes_between_members_as_percent_of_their_mean_size": 45.2}, "LDA against r²SCAN+rVV10": {"on_each_member's_sign": {"agree": 4, "disagree": 0}, "on_each_pair's_order": {"agree": 5, "disagree": 0, "too_close_to_tell": 1}, "mean_difference": 1.33, "mean_absolute_difference_as_percent_of_the_mean_size": 7.2, "mean_absolute_difference_in_changes_between_members_as_percent_of_their_mean_size": 153.8}, "HSE06 against r²SCAN+rVV10": {"on_each_member's_sign": {"agree": 4, "disagree": 0}, "on_each_pair's_order": {"agree": 5, "disagree": 0, "too_close_to_tell": 1}, "mean_difference": -0.4, "mean_absolute_difference_as_percent_of_the_mean_size": 2.1, "mean_absolute_difference_in_changes_between_members_as_percent_of_their_mean_size": 6.5}}}]}